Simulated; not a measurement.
{"material": "amorphous Zr₀.₆Nd₀.₄O₁.₈ on GaN", "family": "amorphous insulators on GaN and silicon carbide", "design": {"channel": "GaN", "host": "Zr", "guest": "Nd", "share": 0.4, "nitrogen": 0}, "what": "one cell of amorphous Zr₀.₆Nd₀.₄O₁.₈", "formula": "Nd14Zr21O63", "method": "Quenched from the melt with the learned potential PET-MAD, which also gave the vibrations, and relaxed with its cell in r²SCAN (our DFT code). The gap with vibrations is from one snapshot, so its difference from the gap at rest is noisy. A gap is at Γ. It passes over one filled level for every 20 anions, and up to as many empty ones that are spread over fewer than ten atoms. The optical permittivity is from r²SCAN in VASP.", "check_against_measurements": {"summary": "Barriers for holes were compared with 18 photoemission values from three groups, mostly of simple oxides on GaN. A change of insulator within one group's values was 0.63 eV off, against 1.03 eV for predicting no change, but among the metal oxides alone it was hardly better than predicting no change. Barriers for electrons failed the same check (1.6 eV off, no better than no change), and oxynitrides, the interface's own dipole and the other properties are unchecked.", "properties": {"barrier for holes": {"bar": "missed, with an error in a change of 0.63 eV, where 0.5 was allowed and predicting no change gives 1.03", "least_change_taken_as_resolved": "0.65 eV"}}, "failed": {"barrier for electrons": "an error in a change of 1.63 eV, against a bar of 0.50 and 1.60 for predicting no change"}}, "known_limit": "Against 12 measured cases on GaN and SiC, ten of this method's conduction edges were within about 0.8 eV, as often high as low. MgO's was about 3 eV too low, and that of an oxide of Al and Ti 1.5 eV too high. So a change in the barrier for electrons between insulators was no better than predicting none. Where our DFT code holds a lanthanide's 4f shell in the core, it uses pslibrary's PAW files with an added f projector. That projector was set by agreement with VASP, so a repeat in VASP isn't wholly independent.", "caveats": ["The learned potential treated Nd as La. DFT has Nd with its 4f shell in the core, so the edges leave out any 4f levels.", "By our own rule, a cell is partly crystallised if its cations' strongest Bragg peak is over half a perfect crystal's. Glassy ones have 0.15 to 0.4 of it, and some lie between.", "The hybrid's gaps of these glasses can miss those of real films by about 2 eV either way. Silica's is 9.9 eV against a measured 8.9 (Afanas'ev and Stesmans, 2000), and MgO's barriers on GaN are 2.3 eV for holes and 0.1 for electrons, against a measured 1.2 and 2.8 (Supardan and colleagues, 2019)."], "quench_ps": 14.1, "partly_crystallised": false, "density_g_cm3": 5.82, "optical_permittivity_zz": 4.287, "gap_ev": {"r2scan": 4.207, "hse06": 5.253, "dielectric_dependent_pbe0": 5.86, "dielectric_dependent_pbe0_with_vibrations": 5.708}, "cations": {"Nd": {"anions_around": 7.429, "median_bond_angstrom": 2.463}, "Zr": {"anions_around": 6.143, "median_bond_angstrom": 2.102}}, "largest_force_left_ev_angstrom": 0.033, "structure_from_learned_potential": {"lattice_angstrom": [[11.348, 0.0, 0.0], [0.0, 11.348, 0.0], [0.0, 0.0, 11.348]], "sites_fractional": [["O", 0.1513, 0.7207, 0.8505], ["Zr", 0.5084, 0.8821, 0.4967], ["O", 0.074, 0.3973, 0.4904], ["O", 0.589, 0.487, 0.7268], ["Zr", 0.744, 0.5772, 0.7602], ["Zr", 0.7607, 0.8443, 0.6907], ["O", 0.547, 0.5794, 0.3554], ["Zr", 0.2031, 0.4276, 0.3642], ["O", 0.7705, 0.4678, 0.9129], ["O", 0.4872, 0.2388, 0.6693], ["Nd", 0.9374, 0.0677, 0.7932], ["O", 0.3174, 0.054, 0.225], ["O", 0.591, 0.3822, 0.5069], ["O", 0.3023, 0.4553, 0.2106], ["O", 0.008, 0.4122, 0.9964], ["Nd", 0.8804, 0.5482, 0.1476], ["Nd", 0.9138, 0.9157, 0.1828], ["Zr", 0.6465, 0.3182, 0.681], ["O", 0.3032, 0.3745, 0.5314], ["Zr", 0.2392, 0.0494, 0.8791], ["O", 0.3815, 0.1426, 0.9345], ["O", 0.1308, 0.4153, 0.7563], ["Zr", 0.6944, 0.7, 0.3283], ["Nd", 0.4281, 0.2126, 0.4713], ["O", 0.1825, 0.1335, 0.516], ["O", 0.0689, 0.4481, 0.237], ["O", 0.5091, 0.6768, 0.9723], ["O", 0.7398, 0.2219, 0.0921], ["O", 0.8014, 0.0535, 0.3238], ["Zr", 0.2263, 0.9646, 0.6038], ["O", 0.412, 0.8223, 0.3529], ["O", 0.8845, 0.2464, 0.8867], ["Nd", 0.4514, 0.5455, 0.556], ["O", 0.7801, 0.6826, 0.6213], ["O", 0.4815, 0.7481, 0.6022], ["O", 0.6736, 0.8447, 0.424], ["O", 0.6708, 0.7379, 0.815], ["O", 0.782, 0.5338, 0.367], ["O", 0.8198, 0.6942, 0.0014], ["Zr", 0.7052, 0.0543, 0.996], ["Zr", 0.9535, 0.3894, 0.8201], ["Nd", 0.3735, 0.2425, 0.1317], ["Nd", 0.8792, 0.3576, 0.4956], ["O", 0.4909, 0.387, 0.0084], ["O", 0.2535, 0.1964, 0.7458], ["O", 0.5543, 0.9214, 0.9515], ["Zr", 0.1642, 0.483, 0.0812], ["O", 0.6001, 0.7305, 0.1769], ["Zr", 0.25, 0.7686, 0.3911], ["Zr", 0.1545, 0.2804, 0.6233], ["O", 0.5278, 0.2855, 0.2825], ["O", 0.8106, 0.4172, 0.6814], ["O", 0.2557, 0.5922, 0.4299], ["O", 0.0407, 0.0895, 0.2353], ["O", 0.3337, 0.5678, 0.7291], ["O", 0.6704, 0.4664, 0.1514], ["O", 0.7203, 0.9139, 0.1038], ["Zr", 0.6653, 0.1572, 0.2596], ["Nd", 0.5179, 0.059, 0.7753], ["O", 0.1694, 0.9288, 0.4196], ["O", 0.6323, 0.2435, 0.8525], ["O", 0.3447, 0.9423, 0.756], ["Nd", 0.9774, 0.2172, 0.0757], ["O", 0.7437, 0.1975, 0.5776], ["O", 0.9027, 0.8448, 0.7967], ["O", 0.8626, 0.9618, 0.5939], ["O", 0.0509, 0.6299, 0.0576], ["Nd", 0.1398, 0.6105, 0.6782], ["Zr", 0.1803, 0.0857, 0.3323], ["O", 0.1221, 0.9952, 0.7391], ["O", 0.2427, 0.347, 0.002], ["O", 0.0332, 0.8558, 0.0219], ["O", 0.3925, 0.0122, 0.5398], ["O", 0.0995, 0.118, 0.9498], ["Zr", 0.6654, 0.3552, 0.994], ["O", 0.2519, 0.2561, 0.3235], ["Zr", 0.9709, 0.7277, 0.9052], ["O", 0.2958, 0.8958, 0.9931], ["Zr", 0.1844, 0.7668, 0.05], ["O", 0.2842, 0.6151, 0.0323], ["O", 0.581, 0.074, 0.4012], ["O", 0.6265, 0.9572, 0.6186], ["O", 0.1921, 0.7727, 0.2259], ["O", 0.847, 0.7277, 0.2485], ["Zr", 0.7449, 0.0399, 0.493], ["Nd", 0.3534, 0.3573, 0.8343], ["Zr", 0.6412, 0.4242, 0.3336], ["Nd", 0.3917, 0.7461, 0.8199], ["O", 0.7666, 0.2931, 0.33], ["Nd", 0.4493, 0.9228, 0.1448], ["O", 0.986, 0.2538, 0.6693], ["O", 0.8792, 0.0465, 0.0193], ["O", 0.9411, 0.5822, 0.7928], ["O", 0.5567, 0.095, 0.1273], ["Nd", 0.4654, 0.5663, 0.135], ["O", 0.7285, 0.0088, 0.825], ["Zr", 0.6569, 0.7733, 0.999], ["O", 0.2246, 0.7853, 0.5802]]}, "structure_after_r2scan": {"lattice_angstrom": [[11.448, 0.053, -0.036], [0.053, 11.307, -0.012], [-0.036, -0.012, 10.895]], "sites_fractional": [["O", 0.1507, 0.7175, 0.8412], ["Zr", 0.5034, 0.9004, 0.4587], ["O", 0.0804, 0.4121, 0.5058], ["O", 0.5928, 0.4776, 0.7368], ["Zr", 0.744, 0.574, 0.7461], ["Zr", 0.7481, 0.8522, 0.7001], ["O", 0.5598, 0.5781, 0.3654], ["Zr", 0.2093, 0.4282, 0.3706], ["O", 0.7762, 0.4848, 0.9195], ["O", 0.49, 0.239, 0.6753], ["Nd", 0.9316, 0.0726, 0.7869], ["O", 0.3104, 0.0687, 0.2053], ["O", 0.5863, 0.3741, 0.5124], ["O", 0.312, 0.4627, 0.2172], ["O", 0.0082, 0.4032, 0.0017], ["Nd", 0.8717, 0.5677, 0.1505], ["Nd", 0.8985, 0.9123, 0.1773], ["Zr", 0.6525, 0.3052, 0.6829], ["O", 0.3086, 0.3689, 0.5521], ["Zr", 0.2235, 0.043, 0.8881], ["O", 0.373, 0.1142, 0.9501], ["O", 0.1375, 0.4104, 0.7667], ["Zr", 0.7227, 0.6936, 0.3684], ["Nd", 0.4331, 0.2194, 0.4702], ["O", 0.1603, 0.1294, 0.5143], ["O", 0.0775, 0.4373, 0.2414], ["O", 0.4929, 0.7308, 0.0178], ["O", 0.7473, 0.2257, 0.09], ["O", 0.802, 0.052, 0.3164], ["Zr", 0.2218, 0.9635, 0.602], ["O", 0.4148, 0.8394, 0.306], ["O", 0.8644, 0.256, 0.8798], ["Nd", 0.4569, 0.5454, 0.56], ["O", 0.7365, 0.6862, 0.596], ["O", 0.4339, 0.7543, 0.5332], ["O", 0.6708, 0.8579, 0.4065], ["O", 0.6834, 0.7281, 0.8304], ["O", 0.7988, 0.5169, 0.3801], ["O", 0.8401, 0.7299, 0.0238], ["Zr", 0.6964, 0.0693, 0.9729], ["Zr", 0.9558, 0.3918, 0.8214], ["Nd", 0.3806, 0.2503, 0.1311], ["Nd", 0.8911, 0.3453, 0.4934], ["O", 0.4948, 0.404, 0.0004], ["O", 0.2648, 0.1849, 0.7481], ["O", 0.5643, 0.9365, 0.93], ["Zr", 0.1671, 0.4778, 0.0814], ["O", 0.6662, 0.6863, 0.1816], ["Zr", 0.2753, 0.7605, 0.407], ["Zr", 0.1596, 0.2744, 0.631], ["O", 0.5308, 0.2891, 0.2838], ["O", 0.81, 0.4161, 0.6706], ["O", 0.2684, 0.5821, 0.4574], ["O", 0.036, 0.0819, 0.2299], ["O", 0.3408, 0.5646, 0.7369], ["O", 0.6743, 0.4544, 0.1538], ["O", 0.6986, 0.9313, 0.1146], ["Zr", 0.6649, 0.157, 0.2497], ["Nd", 0.4899, 0.0528, 0.763], ["O", 0.2023, 0.9293, 0.4064], ["O", 0.627, 0.2286, 0.8636], ["O", 0.3306, 0.9294, 0.7591], ["Nd", 0.9614, 0.2131, 0.0774], ["O", 0.7531, 0.1901, 0.5806], ["O", 0.9008, 0.851, 0.7953], ["O", 0.8548, 0.9433, 0.5829], ["O", 0.052, 0.6232, 0.0538], ["Nd", 0.1489, 0.5946, 0.6619], ["Zr", 0.1809, 0.087, 0.3243], ["O", 0.1125, 0.9964, 0.737], ["O", 0.2515, 0.347, 0.9984], ["O", 0.0409, 0.856, 0.0312], ["O", 0.391, 0.0241, 0.5425], ["O", 0.0843, 0.1284, 0.9419], ["Zr", 0.6703, 0.3623, 0.9899], ["O", 0.2624, 0.2571, 0.3322], ["Zr", 0.9804, 0.7336, 0.8971], ["O", 0.2796, 0.8847, 0.9987], ["Zr", 0.178, 0.7571, 0.0806], ["O", 0.2861, 0.616, 0.0291], ["O", 0.5757, 0.074, 0.3933], ["O", 0.6125, 0.9468, 0.6133], ["O", 0.1837, 0.7266, 0.256], ["O", 0.8724, 0.731, 0.2886], ["Zr", 0.7421, 0.0321, 0.4865], ["Nd", 0.3595, 0.3667, 0.8247], ["Zr", 0.65, 0.4204, 0.3401], ["Nd", 0.3578, 0.7414, 0.8489], ["O", 0.7687, 0.2841, 0.3346], ["Nd", 0.4432, 0.9458, 0.1104], ["O", 0.9892, 0.2545, 0.6739], ["O", 0.8676, 0.0409, 0.0049], ["O", 0.9404, 0.585, 0.7785], ["O", 0.5535, 0.1197, 0.1091], ["Nd", 0.4779, 0.5711, 0.1434], ["O", 0.7308, 0.016, 0.7996], ["Zr", 0.6654, 0.7817, 0.0176], ["O", 0.1972, 0.7837, 0.5792]]}, "run_times": ["r²SCAN and HSE06 on the channel's crystal in our DFT code (4 atoms): 11 s on 16 vCPUs (Intel Xeon).", "melt, quench and vibrations of the glass with PET-MAD, 6 runs (98 atoms): 2,039 to 2,282 s each on 4 vCPUs (AMD EPYC).", "r²SCAN relaxation of the glass in our DFT code, 6 runs (98 atoms): 210 to 508 s each on 16 vCPUs (AMD EPYC, Intel Xeon).", "levels of the glass in our DFT code, once with HSE06 and twice with dielectric-dependent PBE0, 6 runs (98 atoms): 217 to 545 s each on 16 vCPUs (AMD EPYC, Intel Xeon).", "melt and quench of the insulator on the channel with PET-MAD, 10 runs (275 atoms): 1,244 to 3,643 s each on 16 vCPUs (AMD EPYC).", "r²SCAN relaxation of the stack in our DFT code, 10 runs (365 atoms): 394 to 946 s each on 16 vCPUs (AMD EPYC, Intel Xeon)."]}